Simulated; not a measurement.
{"step": "MoBr3* → MoBr2* + Br*", "face": "tetragonal MoSi₂(112)", "about": "Part of a network of reactions for the thermal atomic layer deposition of MoSi2 on itself. The slab was cut from the crystal at rev-vdW-DF2's lattice (a = 3.215, c = 7.867 Å), and is 8.3 Å thick, with its lowest 57% of atoms held and Si outermost. In rev-vdW-DF2 it had the lowest surface energy of 19 endings of 9 low-index faces that aren't polar, each in its smallest cell, at chemical potentials midway between those of the film's equilibria with its two neighbouring solids. In rev-vdW-DF2's tests of this slab with Cl, CO and an adatom, a finer k-mesh than the energies' moved an energy of adsorption by up to 0.02 eV (1.8%), a wider cell (where the site was the same) by 0.03 eV (2.3%), and more held layers by 0.09 eV (7.4%), where the percentages are of those energies' mean size. Its outer atoms shift off their symmetric places, in patterns that lie within 0.02 eV a cell of one another. The film is taken to be this form of the crystal, though it may grow in another, or be amorphous.", "method": "Plane-wave PAW DFT in our DFT code. rev-vdW-DF2 made the structures and vibrations, from starts that learned potentials proposed, and r²SCAN+rVV10, optB88-vdW and RPBE are single points on those structures. optB88-vdW is close kin to rev-vdW-DF2, so their agreement shows little, and RPBE has no dispersion, so it binds large fragments too weakly. A star marks what is adsorbed. Each fragment is alone in its cell on a clean face, where a film that grows is crowded and rough. Energies are electronic, with no zero-point energy unless they say so. The slab is Mo24Si60, with its lowest 48 atoms held, in a cell of 1.24 nm² by 25 Å, with a dipole correction. Its k-mesh is 2×2 shifted for structures and 3×3 for energies, which are extrapolated from a Gaussian smearing of 0.2 eV. Each energy had a search for lower electronic states. rev-vdW-DF2's also tested for a magnet, and the other methods have spin only where it found one. Wavenumbers are with the slab held still, so by the reduced mass the stretch of a bond to one of its atoms is too low, by up to about half where that atom is much the lighter. Reactants and products are each at their lowest found, and apart, from runs that aren't among those timed here. Atoms count as bonded within 1.22 times the sum of their covalent radii plus 0.1 Å, and hollows of different stacking aren't told apart.", "search": "The learned potential PET-MAD began 18 scans and 40 guesses with the bonds half made, and refined the lowest, which it also tried at 24 other places. Another learned potential climbed from 32 copies of the lowest tops. DFT tried 2 of the lowest paths, and a lower one may exist. Moves between sites and conformers are taken to be faster than the step. One calculator jumped between all these structures, which is the likely cause of any warning on its trajectory's energy.", "known_errors": ["Against 15 barriers of small molecules on Ru, Rh, Ir and NiAl, derived from measurements (three are those of functionals that match molecular beams, one of them RPBE), the mean absolute error was 0.41 eV (46% of the mean size) in rev-vdW-DF2, 0.50 (55%) in r²SCAN+rVV10, 0.35 (39%) in optB88-vdW and 0.16 (18%) in RPBE. On average rev-vdW-DF2 put the 7 from the gas 0.56 eV (77%) too low, the 5 splittings on the surface 0.29 eV (31%) too low and the 3 recombinations 0.28 eV (22%) too high. In rev-vdW-DF2, 29 differences between them of over 0.2 eV (0.87 on average) were 58% off, and 86% had the right sign. So rev-vdW-DF2 missed our pass mark (0.2 eV and 25%, with differences under 50% off and 85% right in sign). RPBE met it. Trends between faces are barely tested. No measured case had a halogen, a precursor or a large ligand, or was on Mo or a silicide.", "In all 26 whole reactions that were checked against tabulated enthalpies (of metal halides, carbonyls and RuO₄), all four methods put the way from the gaseous precursor to the film too far uphill, by a mean 1.6 to 1.9 eV a molecule (47% to 57% of the mean size). Their spread doesn't show this error, and how it's shared among the steps is unknown.", "A random 162 steps were searched again on PET-MAD alone, about three times as hard and from another seed. In rev-vdW-DF2 its top was over 0.1 eV lower (about 14% of a typical barrier) in 24, and that much higher in 11. Only 10 of the lower ones were converged saddles that lead to the products, and those were at most 0.5 eV lower.", "As a test of the program alone, VASP made r²SCAN+rVV10 single points on the same structures for 1099 steps of smaller fragments without spin. Its barriers differed from our DFT code's by a mean 0.004 eV (0.6% of their mean size), and by at most 0.03."], "outcome": "The top is a saddle that was converged on DFT's forces, with a negative curvature along its mode. DFT relaxations from its two sides gave the structures before and after it. Those could stop at 0.05 eV/Å, so either may be a shelf and no true minimum.", "top_above_the_reactants_eV": {"rev-vdW-DF2": 0.08, "r²SCAN+rVV10": 0.08, "optB88-vdW": 0.07, "RPBE": 0.06, "range": "0.02 eV, of values near zero (0.01 eV without RPBE)"}, "reaction_energy_eV": {"rev-vdW-DF2": -0.36, "r²SCAN+rVV10": -0.48, "optB88-vdW": -0.38, "RPBE": -0.57, "range": "0.21 eV, 47% of their mean size (0.12 eV without RPBE)", "signs": "agree"}, "rates": {"about": "By transition-state theory, at kT/h over the highest in free energy of the top and the two sides, with no tunnelling, diffusion or count of equivalent paths. Where two fragments meet, a constant is per site, and is to be multiplied by both coverages. The adsorbate's atoms vibrate harmonically on a rigid slab, with imaginary modes and those under 50 cm⁻¹ raised to that, which understates the entropy of what is loosely bound.", "°C": [200, 300, 400], "forward": {"rev-vdW-DF2_zero_point_change_to_the_top_eV": -0.01, "rev-vdW-DF2_prefactor_over_the_top_at_300_°C_per_s": "1.8e+12", "log10_rate_constant_per_s": {"rev-vdW-DF2": [11.5, 11.6, 11.7], "r²SCAN+rVV10": [11.5, 11.6, 11.7], "optB88-vdW": [11.5, 11.6, 11.7], "RPBE": [11.6, 11.8, 11.8], "range": [0.1, 0.2, 0.1], "range_without_RPBE": [0.0, 0.0, 0.0]}}, "backward": {"rev-vdW-DF2_zero_point_change_to_the_top_eV": -0.01, "rev-vdW-DF2_prefactor_over_the_top_at_300_°C_per_s": "1.2e+12", "log10_rate_constant_per_s": {"rev-vdW-DF2": [7.4, 8.2, 8.8], "r²SCAN+rVV10": [6.2, 7.2, 8.0], "optB88-vdW": [7.3, 8.2, 8.8], "RPBE": [5.4, 6.6, 7.4], "range": [2.0, 1.6, 1.4], "range_without_RPBE": [1.2, 1.0, 0.8]}}}, "in_rev-vdW-DF2": {"apart": {"MoBr3*": "Mo to 2 Mo and 5 Si; Br to 1 Si (×3)", "MoBr2*": "Mo to 2 Mo and 5 Si; Br to 1 Si (×2)", "Br*": "Br to 1 Si"}, "along_the_path": {"before": {"eV_against_the_top_on_the_structures_mesh": -0.09, "parting_Mo1–Br4_Å": 2.67, "bonded": "Mo to 2 Mo and 5 Si; Br to 1 Si (×3)"}, "top": {"eV_against_the_top_on_the_structures_mesh": 0.0, "parting_Mo1–Br4_Å": 2.92, "bonded": "Mo to 2 Mo and 5 Si; Br to 1 Si (×3)"}, "after": {"eV_against_the_top_on_the_structures_mesh": -0.34, "parting_Mo1–Br4_Å": 4.6, "bonded": "Mo to 2 Mo and 5 Si; Br to 1 Si (×3)"}}, "at_the_top": {"bonds_to_the_slab_Å": {"Mo1–Si(s)": [2.48, 2.49, 2.51, 2.54, 2.59], "Mo1–Mo(s)": [3.15, 3.24], "Br2–Si(s)": [2.38], "Br3–Si(s)": [2.39], "Br4–Si(s)": [2.69]}, "own_bonds_Å": {"Mo1–Br2": 2.78, "Mo1–Br3": 2.78, "Mo1–Br4": 2.92}, "bader_charge_e": -1.16, "bader_charges_e": {"Mo1": 0.42, "Br2": -0.54, "Br3": -0.55, "Br4": -0.48}, "work_function_eV": {"clean": 4.58, "with_it": 5.08}, "d_band_centre_of_the_bonded_atoms_when_clean_eV": -0.28, "largest_move_of_a_slab_atom_Å": 0.37, "wavenumbers_cm-1": "29i 43 51 62 75 91 126 152 156 185 200 244", "structure_Å": "Mo1 0.00 0.00 0.75; Br2 -2.14 0.51 2.45; Br3 0.85 -2.00 2.49; Br4 1.05 2.23 2.31; Si(s) 0.01 -0.08 -1.76; Mo(s) -0.77 2.35 -1.19; Mo(s) 2.46 -0.87 -1.16; Si(s) -1.58 -1.67 -0.45; Si(s) 1.60 1.44 -0.47; Si(s) -2.29 0.73 0.08; Si(s) 0.78 -2.33 0.12; Si(s) 1.09 3.74 0.08"}}, "run_times": ["a search for a fragment's poses with the learned potential PET-MAD (88 atoms): 560 s on 16 vCPUs (AMD EPYC).", "a search for a step's saddles with the learned potential PET-MAD (88 atoms): 856 s on 16 vCPUs (AMD EPYC).", "rev-vdW-DF2 search for a saddle and its ends in our DFT code, with the learned potential PET-MAD choosing the steps (88 atoms): 600 s on 16 vCPUs (AMD EPYC).", "rev-vdW-DF2 relaxation of a slab in our DFT code (84 atoms): 23 s on 16 vCPUs (AMD EPYC).", "rev-vdW-DF2 single point on a slab in our DFT code, with a search for lower electronic states, 3 runs (84 to 88 atoms): 16 to 307 s each on 16 vCPUs (AMD EPYC).", "r²SCAN+rVV10 single point on a slab in our DFT code, with a search for lower electronic states, 2 runs (84 to 88 atoms): 92 to 129 s each on 16 vCPUs (AMD EPYC).", "optB88-vdW single point on a slab in our DFT code, with a search for lower electronic states, 2 runs (84 to 88 atoms): 29 to 38 s each on 16 vCPUs (AMD EPYC).", "RPBE single point on a slab in our DFT code, with a search for lower electronic states, 2 runs (84 to 88 atoms): 38 to 41 s each on 16 vCPUs (AMD EPYC).", "searches for saddles and their ends with a learned potential, and not DFT (88 atoms): 10 s on one shared H100.", "rev-vdW-DF2 force constants of an adsorbate by finite differences in our DFT code (88 atoms): 360 s on 16 vCPUs (AMD EPYC)."]}